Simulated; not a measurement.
{"formula": "HfZr2Ni2Pd2Sb4", "space_group": "Pm", "property": "Mössbauer parameters", "of": {"nucleus": "121Sb"}, "method": {"name": "r²SCAN", "program": "dft", "known_error": "In our tests its isomer shifts missed 16 measured ones by 0.5 mm/s on average, and its quadrupole couplings missed 83 measured ones of various elements, three of them Sb's, by 10% in the median."}, "notes": ["The parameters are for atoms at rest. Velocities are for the γ ray of 37.13 keV. The coupling is eQVzz, for the ground level's tabulated quadrupole moment Q of −543 mb (Stone, IAEA, INDC(NDS)-0833, 2021). A site's number counts its element's sites in the structure's order.", "The isomer shift is against InSb, from the density at the nucleus by a straight line that is fitted to the measured shifts of 16 sites. In our tests that line put InSb itself at +0.47 mm/s, and not at zero. How well it ranks similar crystals hasn't been tested.", "Spin–orbit coupling is left out, which can move the gradients at and beside Hf and Sb. In our tests it moved some heavy elements' by next to nothing, and Bi's in Bi₂Se₃ by over half."], "values": {"sites": {"Sb1": {"isomer_shift_mm_per_s": 1.75, "quadrupole_coupling_mm_per_s": -8.07, "Vzz_1e21_V_per_m2": 18.4, "asymmetry": 0.04, "Vzz_axis": "towards a neighbouring Pd"}, "Sb2": {"isomer_shift_mm_per_s": 2.46, "quadrupole_coupling_mm_per_s": -4.35, "Vzz_1e21_V_per_m2": 9.93, "asymmetry": 0.28, "Vzz_axis": "at 21° to its shortest bond (to Ni)"}, "Sb3": {"isomer_shift_mm_per_s": 1.83, "quadrupole_coupling_mm_per_s": 1.85, "Vzz_1e21_V_per_m2": -4.22, "asymmetry": 0.55, "Vzz_axis": "along b"}, "Sb4": {"isomer_shift_mm_per_s": 1.57, "quadrupole_coupling_mm_per_s": 8.81, "Vzz_1e21_V_per_m2": -20.1, "asymmetry": 0.59, "Vzz_axis": "towards a neighbouring Zr"}}, "mean_isomer_shift_mm_per_s": 1.9}, "structure": {"cell": {"a": 6.906, "b": 4.136, "c": 7.675, "beta": 90.12}, "sites": [["Hf", "1a", 0, 0, 0], ["Zr", "1b", 0.0639, 0.5, 0.5877], ["Zr", "1b", 0.5406, 0.5, 0.4967], ["Ni", "1a", 0.9191, 0, 0.3491], ["Ni", "1b", 0.1368, 0.5, 0.2335], ["Pd", "1a", 0.3651, 0, 0.7233], ["Pd", "1b", 0.6812, 0.5, 0.8631], ["Sb", "1a", 0.2864, 0, 0.3673], ["Sb", "1a", 0.7799, 0, 0.6642], ["Sb", "1b", 0.2883, 0.5, 0.929], ["Sb", "1b", 0.7659, 0.5, 0.194]], "relaxed_in": "r²SCAN", "starting_structure": "a calculated one from the Open Quantum Materials Database"}, "ground_state": {"method": "r²SCAN", "program": "dft", "energy_above_hull_meV_per_atom": 121, "magnetic_order": "none"}, "notes_on_the_results": {"notes": ["By Löwdin's projections, Sb1's valence shell holds 1.54 s and 3.68 p electrons, of which the p orbital along the axis of Vzz holds 1.15 electrons, and the two across it 1.27 each on average; Sb2's valence shell holds 1.48 s and 3.79 p electrons, of which the p orbital along the axis of Vzz holds 1.24 electrons, and the two across it 1.28 each on average; Sb4's valence shell holds 1.56 s and 3.70 p electrons, of which the p orbital along the axis of Vzz holds 1.31 electrons, and the two across it 1.19 each on average. These counts move charge from anions to cations, so they compare only between sites with like neighbours, and to about 0.03 electron. In our tests an imbalance of under 0.2 electron followed the gradient poorly. In a few test crystals an s electron was worth about −19 mm/s of shift, and a p electron +1."]}, "run_times": {"this_property": ["r²SCAN single point with electric field gradients, 2 runs (11 atoms): 30 s (384 k-points) and 49 s (840 k-points) on 16 vCPUs (AMD EPYC).", "r²SCAN single point (11 atoms, 384 k-points): 48 s on 16 vCPUs (AMD EPYC).", "Together these used 34 vCPU-minutes."]}}